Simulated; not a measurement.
{"material": "amorphous Hf₇₆La₁₄Al₁₀ oxide", "nominal_atomic_percent": {"Al": 3.47, "Hf": 26.39, "La": 4.86, "O": 65.28}, "how_its_cells_were_made": "The learned potential PET-MAD-S 1.6 cooled 6 melts of about 98 atoms (starting temperature 4300 to 4500 K) at 94 to 99 K/ps, with its pressure corrected to DFT's, to 45% of their starting temperature, and then to 300 K in a few ps. VASP, in r²SCAN+rVV10 without spin, then relaxed each glass's atoms and volume at 0 K. Springs kept the hot anions from pairing. So fast a quench leaves more disorder than a real glass has, and the composition may really crystallise or unmix.", "cells": 6, "density": {"method": "The volume that VASP's r²SCAN+rVV10 gave after the learned potential's quench.", "known_error": "It was 4% from the measured density (root mean square) in 45 oxide glasses and dense films.", "g_per_cm3": 8.51}, "thermal_conductivity": {"method": "Calculated by the harmonic theory of Allen and Feldman, in r²SCAN+rVV10 without spin, by our plane-wave PAW DFT code. That relaxed each cell's atoms again at its volume, to 0.003 eV/Å, and found its force constants by perturbation theory, at 500 eV and Γ. They were interpolated to 4×4×4 wavevectors, with the long-ranged forces of the Born charges. A mode's diffusivity sums its couplings to the others by the heat flux, and we gave that sum's delta function a Gaussian's standard deviation of 1.1 to 1.2 meV, which is four spacings of the lower half of the modes. The modes have Bose–Einstein statistics, and the structure is frozen at every temperature. Anharmonicity, the long free paths of sound waves, any electrons' heat and a film's interfaces are left out.", "known_error": "It usually reads low, and it failed its check on films. For about 55 bulk oxide glasses at room temperature, it gave a median 0.8 of the measured value, and 0.65 to 1.1 for eight in ten. About a quarter of those were measured as diffusivities, which we multiplied by our own heat capacities. For 19 oxide and nitride films the median was 0.8 too, but that range was 0.5 to 1.6, and it predicted the changes between one laboratory's films no better than assuming none. In–Zn and In–Ga–Zn oxides read 0.45 to 0.75, and no oxide of Hf or Zr could be checked. Other temperatures are nearly unchecked, and the cold values can be much lower still, as Si₃N₄'s was at 100 K.", "numerical_tests": "In tests on three to fourteen oxide cells each, other k-points, a higher cutoff or HSE06 moved the value at 300 K by under 2%. Twice the atoms moved Al₂O₃'s by 2%, and SiO₂'s by −1 ± 8%. VASP's force constants, with our own sum, agreed within 3% in two cells.", "cautions": ["Some of these results are doubtful; see the notes after them."], "at_300_k_w_per_m_k": 0.807, "its_standard_error_over_the_cells": 0.007, "by_cell_at_300_k_w_per_m_k": {"1": 0.801, "2": 0.795, "3": 0.781, "4": 0.808, "5": 0.83, "6": 0.825}, "thermal_diffusivity_at_300_k_mm2_per_s": 0.327, "by_temperature_w_per_m_k": {"100 K": 0.4, "150 K": 0.55, "200 K": 0.664, "250 K": 0.747, "300 K": 0.807, "400 K": 0.881, "500 K": 0.923, "600 K": 0.947}, "notes_on_the_results": {"cautions": ["In cell 2, halving or doubling the Gaussian changes the value at 100 K by 11%."]}}, "minimum_thermal_conductivity": {"method": "Cahill and Pohl's formula, for comparison, with the speeds of sound from Voigt's averages of VASP's r²SCAN+rVV10 elastic constants. For those a learned potential proposed how the ions follow a strain.", "known_error": "For about 75 oxides and nitrides, the value at 300 K was a median 1.0 times the measured one, and 0.7 to 1.6 for eight in ten. Such cells' Young's moduli average about a fifth under the measured ones, so the speeds are probably a tenth low.", "longitudinal_and_transverse_speeds_km_per_s": [4.85, 2.53], "at_300_k_w_per_m_k": 0.91, "at_high_temperature_w_per_m_k": 1.0}, "thermodynamics": {"method": "Our harmonic sums over the same r²SCAN+rVV10 modes of our DFT code, at constant volume.", "known_error": "They weren't checked against measurements. They leave out anharmonicity, expansion, the glass transition and the configurational entropy.", "heat_capacity_j_per_g_k": {"100 K": 0.124, "150 K": 0.183, "200 K": 0.23, "250 K": 0.265, "300 K": 0.29, "400 K": 0.323, "500 K": 0.341, "600 K": 0.353}, "vibrational_entropy_at_300_k_j_per_k_and_mole_of_atoms": 20.5, "zero_point_energy_mev_per_atom": 67.1}, "vibrations": {"method": "Our sums over the same harmonic r²SCAN+rVV10 modes and Allen–Feldman diffusivities of our DFT code, with the cells pooled. A participation ratio is 1 where all atoms share a mode's energy equally.", "known_error": "They weren't checked against measurements. In four cells of various glasses, VASP's wavenumbers agreed within about 5 cm⁻¹ (root mean square). So small a cell describes the lowest band poorly, and overstates a localised mode's participation ratio.", "columns": ["per cent of the modes", "their mean diffusivity in mm²/s", "per cent of the conductivity at 300 K", "their mean participation ratio at Γ", "per cent of the infrared intensity at Γ, by the Born charges of every cell"], "by_wavenumber_per_cm": {"0 to 50": [1.8, 0.822, 6.1, 0.18, 0.1], "50 to 100": [8.6, 0.457, 15.6, 0.23, 1.0], "100 to 150": [10.6, 0.373, 15.5, 0.26, 2.0], "150 to 200": [9.1, 0.307, 10.6, 0.33, 3.7], "200 to 250": [7.9, 0.247, 7.1, 0.36, 6.0], "250 to 300": [6.7, 0.278, 6.5, 0.36, 12.1], "300 to 350": [6.9, 0.305, 7.0, 0.34, 13.6], "350 to 400": [6.6, 0.297, 6.1, 0.34, 14.1], "400 to 450": [6.9, 0.305, 6.1, 0.33, 11.7], "450 to 500": [6.6, 0.303, 5.3, 0.32, 9.7], "500 to 550": [6.5, 0.275, 4.3, 0.3, 7.5], "550 to 600": [5.9, 0.28, 3.6, 0.29, 6.6], "600 to 650": [4.4, 0.267, 2.4, 0.28, 4.2], "650 to 700": [3.3, 0.277, 1.6, 0.26, 2.3], "700 to 750": [3.5, 0.238, 1.3, 0.22, 2.2], "750 to 800": [2.8, 0.153, 0.6, 0.14, 1.6], "800 to 850": [1.5, 0.095, 0.2, 0.07, 1.0], "850 to 900": [0.2, 0.035, 0.0, 0.03, 0.2], "900 to 950": [0.2, 0.053, 0.0, 0.02, 0.4]}}, "dielectric_response": {"method": "Perturbation theory in r²SCAN+rVV10 by our DFT code, on a shifted 2×2×2 mesh, with the ions' part from the harmonic modes at Γ. One soft mode can dominate that part in a cell, so these are medians over every cell.", "known_error": "These weren't themselves checked against measurements. In 356 oxide cells both constants were a median 2% above those of a method in VASP, whose static constant erred by about 25% against measured oxides. That one was 1.6 to 1.8 times too high for five of nine films with much La or Zr, and only 0.4 to 0.6 of the four highest measured constants, those of Nb₂O₅, SrTa₂O₆, LaLuO₃ and a bismuth borate.", "electronic_dielectric_constant": 4.22, "static_dielectric_constant": 19.9, "mean_born_charges_e": {"Al": 2.98, "Hf": 4.91, "La": 4.26, "O": -2.46}}, "run_times": ["r²SCAN+rVV10 relaxation, perturbation theory with a field and Allen–Feldman sums in our DFT code, 6 runs (98 atoms): 528 to 897 s each on 16 vCPUs (AMD EPYC)."]}